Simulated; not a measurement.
{"formula": "Mn15SnO24", "space_group": "R-3", "property": "electric field gradients and quadrupole couplings", "method": {"name": "r²SCAN+U (U = 1.7 eV on Mn)", "program": "dft", "known_error": "In our tests on 74 crystals, none a known magnet or with a U, 83 quadrupole couplings lay typically 10% from the measured ones, but small ones can be far off, and in four salts with nearly degenerate d orbitals Fe's Mössbauer splittings were mostly 1.6 to 3 times too large."}, "notes": ["The gradients are for atoms at rest. Vzz is the tensor's principal value of largest size. A coupling is the size of eQVzz/h, for the isotope's tabulated quadrupole moment Q (Stone, IAEA, INDC(NDS)-0833, 2021). A site's number counts its element's sites in the structure's order.", "Spin–orbit coupling is left out, which can move the gradients at and beside Sn. In our tests it moved some heavy elements' by next to nothing, and Bi's in Bi₂Se₃ by over half.", "The gradients are those of the magnetic state, whose order, uneven filling of the orbitals or slight distortion can give a site a gradient or an asymmetry that the structure's symmetry forbids. Where it makes a site's atoms differ, the largest is given. An NQR line leaves out the hyperfine field of that order, which would split it.", "The remaining notes are on the crystal's structure and ground state.", "r²SCAN+U can choose the wrong magnetic order, or give one to a crystal that really has none."], "caution": "Some of these results are doubtful; see the notes after them.", "values": {"sites": {"Mn1": {"Vzz_1e21_V_per_m2": 3.71, "asymmetry": 0.82, "Vzz_axis": "at right angles to c", "isotope": "55Mn", "quadrupole_coupling_size_MHz": 29.6, "highest_NQR_line_MHz": 8.07}, "Mn2": {"Vzz_1e21_V_per_m2": -2.83, "asymmetry": 0.52, "Vzz_axis": "at 36° to its shortest bond (to O)", "isotope": "55Mn", "quadrupole_coupling_size_MHz": 22.6, "highest_NQR_line_MHz": 6.47}, "Mn3": {"Vzz_1e21_V_per_m2": 1.82, "asymmetry": 0.58, "Vzz_axis": "at 49° to its shortest bond (to O)", "isotope": "55Mn", "quadrupole_coupling_size_MHz": 14.5, "highest_NQR_line_MHz": 4.12}, "Sn": {"Vzz_1e21_V_per_m2": 2.9, "asymmetry": 0.0}, "O1": {"Vzz_1e21_V_per_m2": 4.45, "asymmetry": 0.89, "isotope": "17O", "quadrupole_coupling_size_MHz": 2.75, "highest_NQR_line_MHz": 0.741}, "O2": {"Vzz_1e21_V_per_m2": 4.72, "asymmetry": 0.58, "isotope": "17O", "quadrupole_coupling_size_MHz": 2.92, "highest_NQR_line_MHz": 0.829}, "O3": {"Vzz_1e21_V_per_m2": 4.14, "asymmetry": 0.99, "isotope": "17O", "quadrupole_coupling_size_MHz": 2.56, "highest_NQR_line_MHz": 0.679}, "O4": {"Vzz_1e21_V_per_m2": 4.69, "asymmetry": 0.76, "isotope": "17O", "quadrupole_coupling_size_MHz": 2.9, "highest_NQR_line_MHz": 0.799}}}, "structure": {"cell": {"a": 13.439, "c": 8.306}, "sites": [["Mn", "9d", 0.5, 0, 0.5], ["Mn", "18f", 0.0117, 0.2418, 0.5246], ["Mn", "18f", 0.0716, 0.8929, 0.1396], ["Sn", "3b", 0, 0, 0.5], ["O", "18f", 0.0047, 0.2732, 0.7942], ["O", "18f", 0.025, 0.5343, 0.2521], ["O", "18f", 0.0531, 0.8824, 0.9023], ["O", "18f", 0.066, 0.9162, 0.3697]], "relaxed_in": "r²SCAN+U (U = 1.7 eV on Mn)", "starting_structure": "a guess, made by putting other elements into another crystal's structure, and relaxing or resizing it with learned potentials"}, "ground_state": {"method": "r²SCAN+U", "program": "dft", "energy_above_hull_meV_per_atom": 10, "magnetic_order": "ferromagnetic", "kind_of_order_is_decided_in_this_method": false}, "notes_on_the_results": {"notes": ["By Löwdin's projections, Mn1's d orbitals hold 5.01 electrons, and dxy + dx²−y² − (dxz + dyz)/2 − dz² is +0.27, with z along the axis of Vzz; Mn2's d orbitals hold 5.04 electrons, and dxy + dx²−y² − (dxz + dyz)/2 − dz² is +0.14, with z along the axis of Vzz; Mn3's d orbitals hold 5.03 electrons, and dxy + dx²−y² − (dxz + dyz)/2 − dz² is +0.16, with z along the axis of Vzz. These counts move charge from anions to cations, so they compare only between sites with like neighbours, and to about 0.03 electron. A positive imbalance makes Vzz more positive, but uneven p orbitals, which aren't counted, often outweigh it.", "At Sn, O1, O2, O3 and O4, a coarser mesh of k-points may change the gradient by up to a quarter, or by 0.04 × 10²¹ V/m² where it is small.", "Where the asymmetry is near 1, Vzz's sign and axis say little.", "The remaining notes are on the crystal's structure and ground state.", "The electrons with a U may settle in several states, and this is the lowest that a search found in this cell.", "The crystal comes out as a metal with its U, which suits insulators: a U favours moments, and an order of charges or orbitals that would open a gap can be missed."]}, "run_times": {"this_property": ["r²SCAN+U single point with electric field gradients, 2 runs (40 atoms, spin-polarised): 67 s (5×5×5 k-mesh) and 1.9 min (256 k-points) on 16 vCPUs (AMD EPYC).", "r²SCAN+U single point (40 atoms, 256 k-points, spin-polarised): 2.9 min on 16 vCPUs (AMD EPYC).", "Together these used 96 vCPU-minutes."]}}